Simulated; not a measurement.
{"formula": "CaPdCuGa", "space_group": "R3m", "property": "electric field gradients and quadrupole couplings", "method": {"name": "r²SCAN", "program": "our DFT code", "known_error": "In our tests on 74 crystals, 83 quadrupole couplings of various elements lay typically 10% from the measured ones, and within 25% four times in five, though small ones can be far off."}, "notes": ["The gradients are for atoms at rest. Vzz is the tensor's principal value of largest size. A coupling is the size of eQVzz/h, for the isotope's tabulated quadrupole moment Q (Stone, IAEA, INDC(NDS)-0833, 2021).", "The gradient at Pd is what is left of large parts that cancel. In our repeats of gradients over 0.3 × 10²¹ V/m² that passed our other checks, our DFT code's and VASP's sizes differed by over a quarter at 3 of 36 sites of Pd and 12 of 55 of Pt."], "caution": "Some of these results are doubtful; see the notes after them.", "values": {"sites": {"Ca": {"Vzz_1e21_V_per_m2": -3.33, "asymmetry": 0.0, "isotope": "43Ca", "quadrupole_coupling_size_MHz": 3.28, "highest_NQR_line_MHz": 0.704}, "Pd": {"Vzz_1e21_V_per_m2": 10.2, "asymmetry": 0.0, "isotope": "105Pd", "quadrupole_coupling_size_MHz": 162, "highest_NQR_line_MHz": 48.7}, "Cu": {"Vzz_1e21_V_per_m2": 6.62, "asymmetry": 0.0, "Vzz_axis": "along c", "isotope": "63Cu", "quadrupole_coupling_size_MHz": 35.2, "highest_NQR_line_MHz": 17.6}, "Ga": {"Vzz_1e21_V_per_m2": 12.3, "asymmetry": 0.0, "isotope": "69Ga", "quadrupole_coupling_size_MHz": 50.9, "highest_NQR_line_MHz": 25.5}}}, "structure": {"cell": {"a": 4.305, "c": 14.793}, "sites": [["Ca", "3a", 0, 0, 0], ["Pd", "3a", 0, 0, 0.1961], ["Cu", "3a", 0, 0, 0.807], ["Ga", "3a", 0, 0, 0.5043]], "relaxed_in": "r²SCAN", "starting_structure": "a calculated one from the Alexandria database"}, "ground_state": {"method": "r²SCAN", "program": "our DFT code", "energy_above_hull_meV_per_atom": 66, "magnetic_order": "none"}, "notes_on_the_results": {"notes": ["By Löwdin's projections, Cu's d orbitals hold 9.74 electrons, and dxy + dx²−y² − (dxz + dyz)/2 − dz² is −0.05, with z along the axis of Vzz. These counts move charge from anions to cations, so they compare only between sites with like neighbours, and to about 0.03 electron. A positive imbalance makes Vzz more positive, but uneven p orbitals, which aren't counted, often outweigh it.", "At Ca, Pd and Ga, a coarser mesh of k-points may change the gradient by up to a quarter, or by 0.04 × 10²¹ V/m² where it is small."]}, "run_times": {"this_property": ["Our DFT code, r²SCAN single point with electric field gradients (4 atoms, 16,000 k-points): 41 s on 16 vCPUs (AMD EPYC).", "Our DFT code, r²SCAN single point with electric field gradients (4 atoms, 5,400 k-points): 67 s on 4 vCPUs (AMD EPYC).", "Our DFT code, r²SCAN single point (4 atoms, 3,125 k-points): 33 s on 4 vCPUs (AMD EPYC).", "Together these used 18 vCPU-minutes."]}}